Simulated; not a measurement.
{"formula": "Fe2Ti3Sn(PO4)6", "space_group": "P1", "property": "Mössbauer parameters", "of": {"nucleus": "119Sn"}, "method": {"name": "r²SCAN", "program": "dft", "known_error": "In our tests its isomer shifts missed 27 measured ones by 0.12 mm/s on average, and its splittings were typically a quarter off, and too large for tin(II)."}, "notes": ["The parameters are for atoms at rest. Velocities are for the γ ray of 23.87 keV. They are calculated without the U, on the structure and in the magnetic order that r²SCAN+U gave. The splitting has the sign of eQVzz, for the excited level's tabulated quadrupole moment Q of −132 mb (Stone, IAEA, INDC(NDS)-0833, 2021).", "The hyperfine field rests on the calculated magnetic order, leaves out its orbital and dipolar parts, and isn't given as a value. At Sb in Pd₂MnSb it was 15% too large (Phys. Rev. C 13, OSTI 7362589).", "The isomer shift is against CaSnO₃ or SnO₂, from the density at the nucleus by a straight line that is fitted to the measured shifts of 27 sites. How well it ranks similar crystals hasn't been tested.", "Spin–orbit coupling is left out, which can move the gradients at and beside Sn. In our tests it moved some heavy elements' by next to nothing, and Bi's in Bi₂Se₃ by over half.", "The gradients are those of the magnetic state, whose order, uneven filling of the orbitals or slight distortion can give a site a gradient or an asymmetry that the structure's symmetry forbids.", "The remaining notes are on the crystal's structure and ground state.", "In our tests on oxides, the gap in r²SCAN with a U missed measured ones by 0.5 eV on average, and was about as often too wide as too narrow.", "r²SCAN+U can choose the wrong magnetic order, or give one to a crystal that really has none.", "With a U, an order of the d orbitals can distort a crystal far more than it really does."], "caution": "The crystal's structure or ground state is in some doubt; see the notes after the results.", "values": {"sites": {"Sn": {"isomer_shift_mm_per_s": -0.22, "quadrupole_splitting_mm_per_s": -0.15, "Vzz_1e21_V_per_m2": 1.69, "asymmetry": 0.52, "Vzz_axis": "towards a neighbouring O", "contact_hyperfine_field_T": null}}}, "structure": {"cell": {"a": 8.495, "b": 8.571, "c": 8.576, "alpha": 60.71, "beta": 60.97, "gamma": 60.93}, "sites": [["Fe", "1a", 0, 0, 0], ["Fe", "1a", 0.4957, 0.4971, 0.4975], ["Ti", "1a", 0.146, 0.1478, 0.1482], ["Ti", "1a", 0.3591, 0.3586, 0.358], ["Ti", "1a", 0.8587, 0.8588, 0.8596], ["Sn", "1a", 0.6447, 0.6452, 0.6457], ["P", "1a", 0.0486, 0.4544, 0.7582], ["P", "1a", 0.2539, 0.9585, 0.5453], ["P", "1a", 0.4513, 0.7589, 0.0461], ["P", "1a", 0.5465, 0.2538, 0.9601], ["P", "1a", 0.7584, 0.0468, 0.4531], ["P", "1a", 0.9564, 0.5438, 0.2553], ["O", "1a", 0.0032, 0.6106, 0.8228], ["O", "1a", 0.004, 0.3824, 0.1912], ["O", "1a", 0.0687, 0.2596, 0.917], ["O", "1a", 0.0957, 0.9399, 0.7375], ["O", "1a", 0.1057, 0.5036, 0.3291], ["O", "1a", 0.1894, 0.0059, 0.3833], ["O", "1a", 0.241, 0.4424, 0.5954], ["O", "1a", 0.2537, 0.9171, 0.0662], ["O", "1a", 0.3265, 0.1078, 0.5054], ["O", "1a", 0.3849, 0.1876, 0.0075], ["O", "1a", 0.4127, 0.7611, 0.555], ["O", "1a", 0.4409, 0.5952, 0.2355], ["O", "1a", 0.4822, 0.7015, 0.8871], ["O", "1a", 0.506, 0.3257, 0.109], ["O", "1a", 0.5542, 0.413, 0.7636], ["O", "1a", 0.5963, 0.2381, 0.4381], ["O", "1a", 0.6067, 0.8268, 0.002], ["O", "1a", 0.7008, 0.8877, 0.4823], ["O", "1a", 0.7409, 0.0957, 0.9429], ["O", "1a", 0.7577, 0.5524, 0.4144], ["O", "1a", 0.8235, 0.0025, 0.6095], ["O", "1a", 0.8903, 0.4833, 0.6983], ["O", "1a", 0.9174, 0.0679, 0.2578], ["O", "1a", 0.9398, 0.7354, 0.0967]], "relaxed_in": "r²SCAN+U (U = 2.5 eV on Fe and 1.4 eV on Ti)", "starting_structure": "a calculated one from the Materials Project"}, "ground_state": {"method": "r²SCAN+U", "program": "dft", "energy_above_hull_meV_per_atom": 30, "magnetic_order": "ferrimagnetic", "kind_of_order_is_decided_in_this_method": false}, "notes_on_the_results": {"notes": ["At Sn the calculation gives a contact hyperfine field of −1.8 T, counted as positive along the crystal's net spin moment.", "By Löwdin's projections, Sn's valence shell holds 0.76 s and 1.39 p electrons, of which the p orbital along the axis of Vzz holds 0.46 electrons, and the two across it 0.46 each on average. These counts move charge from anions to cations, so they compare only between sites with like neighbours, and to about 0.03 electron. In our tests an imbalance of under 0.2 electron followed the gradient poorly. In a few test crystals an s electron was worth about +3.6 mm/s of shift, and a p electron −0.4.", "The remaining notes are on the crystal's structure and ground state.", "The crystal's structure is within 0.1 Å of space group R3.", "The crystal's relaxation began in space group R3 with 36 atoms in the primitive cell, and didn't keep that symmetry.", "The magnetic order is undecided, since the lowest states are too close to rank with confidence.", "The electrons with a U may settle in several states, and this is the lowest that a search found in this cell."]}, "run_times": {"this_property": ["r²SCAN single point, 3 runs (36 atoms, spin-polarised): from 95 s (3×3×3 k-mesh) to 5.2 min (108 k-points) on 16 vCPUs (AMD EPYC), summing to 12 min.", "r²SCAN single point with electric field gradients (36 atoms, 108 k-points, spin-polarised): 4.4 min on 16 vCPUs (AMD EPYC).", "Together these used 4.3 vCPU-hours."]}}